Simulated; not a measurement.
{"series": "Exchange of X in NiX2 with HF, in the gas", "what_changes": "the ligand X", "about": "These values are gathered from the members' own records, and the series may have further members that aren't given here. A pair of members is compared in the methods that have both. The methods disagree on it if two put it in opposite orders, each by more than any stated margin, and it's otherwise too close to tell if one is within that margin. Signs are counted likewise. A percentage is null where the mean size is within the margin. Agreement between methods doesn't show that they're right.", "quantities": [{"quantity": "the reaction's enthalpy at 298 K, in kJ/mol", "methods_and_checks": ["Single points, in Gaussian bases, on PBE0-D3(BJ) structures, with shared vibrational and spin–orbit terms. CCSD(T) is in a triple-zeta basis, with MP2's correction to quadruple zeta. A member may never have been made. The check that follows covers only the members that are marked as within it. On 30 measured exchange enthalpies (nearly all the mean, per ligand, of replacing all of a centre's halides, methyls or hydrides with HF or water), ωB97M-V is off by a mean of 5 kJ/mol (11%), and passes the marks that were set beforehand."], "members": [{"member": "NiCp2 (X = Cp)", "note": "ωB97M-V's reaction energy is 25 kJ/mol below CCSD(T)'s 82 (both electronic), so the main value is unsure. The DFT code warned of NiCpF in CCSD(T) (reference not lowest), so that method's value is less sure. Its own record has more doubts.", "ωB97M-V": 57.3, "PBE0-D3(BJ)": 61.0, "r²SCAN-D4": 66.4, "ωB97M(2)": 93.1, "CCSD(T)": 82.7}, {"member": "Ni(MeCp)2 (X = MeCp, methylcyclopentadienyl)", "note": "ωB97M-V's reaction energy is 27 kJ/mol below CCSD(T)'s 81 (both electronic), so the main value is unsure. The DFT code warned of Ni(MeCp)F in CCSD(T) (reference not lowest), so that method's value is less sure. Its own record has more doubts.", "ωB97M-V": 54.9, "PBE0-D3(BJ)": 57.3, "r²SCAN-D4": 62.1, "ωB97M(2)": 91.6, "CCSD(T)": 82.4}, {"member": "Ni(EtCp)2 (X = EtCp, ethylcyclopentadienyl)", "note": "The barrier by ωB97M(2) lies 37 kJ/mol outside the range of ωB97M-V, PBE0-D3(BJ) and r²SCAN-D4. Either side may be wrong, as where one determinant describes a species badly.", "ωB97M-V": 57.1, "PBE0-D3(BJ)": 58.7, "r²SCAN-D4": 62.4, "ωB97M(2)": 93.3}, {"member": "Ni(acac)2 (X = acac, acetylacetonato)", "note": "ωB97M-V's reaction energy is 28 kJ/mol below CCSD(T)'s 103 (both electronic), so the main value is unsure. In ωB97M-V, Ni(acac)2 is a mixture of spins (⟨S²⟩ is 0.19, against 0.00 for a pure singlet), and its energy isn't corrected for that. In ωB97M-V the triplet of Ni(acac)2 is only 4 kJ/mol higher, which is too little to be sure of its spin. Its own record has more doubts. ", "ωB97M-V": 75.1, "PBE0-D3(BJ)": 69.2, "r²SCAN-D4": 95.8, "ωB97M(2)": 122.2, "CCSD(T)": 102.8}, {"member": "Ni(dmap)2 (X = dmap, 1-dimethylamino-2-propoxo)", "note": "ωB97M-V's reaction energy is 43 kJ/mol below CCSD(T)'s 94 (both electronic), so the main value is unsure. In ωB97M-V the triplet of Ni(dmap)2 is only 16 kJ/mol higher, which is too little to be sure of its spin. Its own record has more doubts.", "ωB97M-V": 51.9, "PBE0-D3(BJ)": 39.8, "r²SCAN-D4": 59.6, "ωB97M(2)": 113.0, "CCSD(T)": 95.2}, {"member": "Ni(dmamp)2 (X = dmamp, 1-dimethylamino-2-methyl-2-propoxo)", "note": "The reaction energy by ωB97M(2) lies 55 kJ/mol outside the range of ωB97M-V, PBE0-D3(BJ) and r²SCAN-D4. Either side may be wrong, as where one determinant describes a species badly. In ωB97M-V the triplet of Ni(dmamp)2 is only 19 kJ/mol higher, which is too little to be sure of its spin. Its own record has more doubts.", "ωB97M-V": 52.9, "PBE0-D3(BJ)": 39.5, "r²SCAN-D4": 59.1, "ωB97M(2)": 114.4}], "agreement": {"margin": 4.0, "all methods": {"on_each_member's_sign": {"agree": 6, "disagree": 0}, "on_each_pair's_order": {"agree": 5, "disagree": 6, "too_close_to_tell": 4}}, "PBE0-D3(BJ) against ωB97M-V": {"on_each_member's_sign": {"agree": 6, "disagree": 0}, "on_each_pair's_order": {"agree": 9, "disagree": 0, "too_close_to_tell": 6}, "mean_difference": -3.95, "mean_absolute_difference_as_percent_of_the_mean_size": 11.2, "mean_absolute_difference_in_changes_between_members_as_percent_of_their_mean_size": 103.9}, "r²SCAN-D4 against ωB97M-V": {"on_each_member's_sign": {"agree": 6, "disagree": 0}, "on_each_pair's_order": {"agree": 7, "disagree": 0, "too_close_to_tell": 8}, "mean_difference": 9.37, "mean_absolute_difference_as_percent_of_the_mean_size": 16.1, "mean_absolute_difference_in_changes_between_members_as_percent_of_their_mean_size": 65.6}, "ωB97M(2) against ωB97M-V": {"on_each_member's_sign": {"agree": 6, "disagree": 0}, "on_each_pair's_order": {"agree": 5, "disagree": 4, "too_close_to_tell": 6}, "mean_difference": 46.4, "mean_absolute_difference_as_percent_of_the_mean_size": 79.7, "mean_absolute_difference_in_changes_between_members_as_percent_of_their_mean_size": 162.6}, "CCSD(T) against ωB97M-V": {"on_each_member's_sign": {"agree": 4, "disagree": 0}, "on_each_pair's_order": {"agree": 3, "disagree": 1, "too_close_to_tell": 2}, "mean_difference": 31.0, "mean_absolute_difference_as_percent_of_the_mean_size": 51.8, "mean_absolute_difference_in_changes_between_members_as_percent_of_their_mean_size": 74.9}}}, {"quantity": "the saddle point's enthalpy over the separate reactants at 298 K, in kJ/mol", "methods_and_checks": ["Single points, in Gaussian bases, on PBE0-D3(BJ) structures, with shared vibrational and spin–orbit terms. CCSD(T) is in a triple-zeta basis, with MP2's correction to quadruple zeta. A member may never have been made. The check that follows covers only the members that are marked as within it. A check on 9 measured activation energies (of β-hydride elimination from alkyls of B, Al and Ga, and of the decay of SiH4, Si2H6 and GeH4) missed its marks, as only 5 gave a saddle in PBE0. With ωB97M-V added for such saddles, 9 of the same cases give one, and ωB97M-V is off by a mean of 10 kJ/mol (6.3%), and most on Si2H6, whose saddle lies under its products. Its changes between like molecules are 83% off, and too few are clear for a verdict. Any complex of the two reactants isn't calculated here. Where a Lewis acid meets a base such as NH3 or H2O, the barrier from their complex can be higher by 100 kJ/mol or more."], "members": [{"member": "NiCp2 (X = Cp)", "note": "ωB97M-V's reaction energy is 25 kJ/mol below CCSD(T)'s 82 (both electronic), so the main value is unsure. The DFT code warned of the saddle in CCSD(T) (large singles), so that method's value is less sure. Its own record has more doubts.", "ωB97M-V": 65.5, "PBE0-D3(BJ)": 59.7, "r²SCAN-D4": 50.1, "ωB97M(2)": 103.3, "CCSD(T)": 99.2}, {"member": "Ni(MeCp)2 (X = MeCp, methylcyclopentadienyl)", "note": "ωB97M-V's reaction energy is 27 kJ/mol below CCSD(T)'s 81 (both electronic), so the main value is unsure. Its own record has more doubts.", "ωB97M-V": 56.1, "PBE0-D3(BJ)": 50.0, "r²SCAN-D4": 38.3, "ωB97M(2)": 93.9}, {"member": "Ni(EtCp)2 (X = EtCp, ethylcyclopentadienyl)", "note": "In enthalpy the saddle lies below the separate products, so parting those takes more than this barrier. The barrier by ωB97M(2) lies 37 kJ/mol outside the range of ωB97M-V, PBE0-D3(BJ) and r²SCAN-D4. Either side may be wrong, as where one determinant describes a species badly.", "ωB97M-V": 54.0, "PBE0-D3(BJ)": 47.5, "r²SCAN-D4": 35.5, "ωB97M(2)": 90.7}, {"member": "Ni(acac)2 (X = acac, acetylacetonato)", "note": "The saddle is a singlet, and leads to products of that spin or to their complex. Reaching the triplet product needs a change of spin, and a saddle in that spin may lie lower. In enthalpy the saddle lies below the separate products, so parting those takes more than this barrier. ωB97M-V's reaction energy is 28 kJ/mol below CCSD(T)'s 103 (both electronic), so the main value is unsure. In ωB97M-V, Ni(acac)2 is a mixture of spins (⟨S²⟩ is 0.19, against 0.00 for a pure singlet), and its energy isn't corrected for that. In ωB97M-V the triplet of Ni(acac)2 is only 4 kJ/mol higher, which is too little to be sure of its spin. In ωB97M-V, the saddle is a mixture of spins (⟨S²⟩ is 0.67, against 0.00 for a pure singlet), and its energy isn't corrected for that. Its own record has more doubts. ", "ωB97M-V": 32.4, "PBE0-D3(BJ)": 28.9, "r²SCAN-D4": 39.2, "ωB97M(2)": 62.9, "CCSD(T)": 61.6}, {"member": "Ni(dmap)2 (X = dmap, 1-dimethylamino-2-propoxo)", "note": "The saddle lies below the separate reactants, which first bind to each other. The saddle is a singlet, and leads to products of that spin or to their complex. Reaching the triplet product needs a change of spin, and a saddle in that spin may lie lower. In enthalpy the saddle lies below the separate products, so parting those takes more than this barrier. ωB97M-V's reaction energy is 43 kJ/mol below CCSD(T)'s 94 (both electronic), so the main value is unsure. In ωB97M-V the triplet of Ni(dmap)2 is only 16 kJ/mol higher, which is too little to be sure of its spin. In ωB97M-V, the saddle is a mixture of spins (⟨S²⟩ is 0.72, against 0.00 for a pure singlet), and its energy isn't corrected for that. Its own record has more doubts.", "ωB97M-V": -33.6, "PBE0-D3(BJ)": -36.0, "r²SCAN-D4": -29.3, "ωB97M(2)": 7.9, "CCSD(T)": 4.0}, {"member": "Ni(dmamp)2 (X = dmamp, 1-dimethylamino-2-methyl-2-propoxo)", "note": "The saddle lies below the separate reactants, which first bind to each other. The saddle is a singlet, and leads to products of that spin or to their complex. Reaching the triplet product needs a change of spin, and a saddle in that spin may lie lower. In enthalpy the saddle lies below the separate products, so parting those takes more than this barrier. The reaction energy by ωB97M(2) lies 55 kJ/mol outside the range of ωB97M-V, PBE0-D3(BJ) and r²SCAN-D4. Either side may be wrong, as where one determinant describes a species badly. In ωB97M-V the triplet of Ni(dmamp)2 is only 19 kJ/mol higher, which is too little to be sure of its spin. In ωB97M-V, the saddle is a mixture of spins (⟨S²⟩ is 0.75, against 0.00 for a pure singlet), and its energy isn't corrected for that. Its own record has more doubts.", "ωB97M-V": -32.1, "PBE0-D3(BJ)": -35.4, "r²SCAN-D4": -27.1, "ωB97M(2)": 11.4}], "agreement": {"margin": 4.0, "all methods": {"on_each_member's_sign": {"agree": 4, "disagree": 2}, "on_each_pair's_order": {"agree": 11, "disagree": 0, "too_close_to_tell": 4}}, "PBE0-D3(BJ) against ωB97M-V": {"on_each_member's_sign": {"agree": 6, "disagree": 0}, "on_each_pair's_order": {"agree": 13, "disagree": 0, "too_close_to_tell": 2}, "mean_difference": -4.6, "mean_absolute_difference_as_percent_of_the_mean_size": 10.1, "mean_absolute_difference_in_changes_between_members_as_percent_of_their_mean_size": 4.0}, "r²SCAN-D4 against ωB97M-V": {"on_each_member's_sign": {"agree": 6, "disagree": 0}, "on_each_pair's_order": {"agree": 11, "disagree": 0, "too_close_to_tell": 4}, "mean_difference": -5.93, "mean_absolute_difference_as_percent_of_the_mean_size": 24.8, "mean_absolute_difference_in_changes_between_members_as_percent_of_their_mean_size": 27.5}, "ωB97M(2) against ωB97M-V": {"on_each_member's_sign": {"agree": 4, "disagree": 2}, "on_each_pair's_order": {"agree": 13, "disagree": 0, "too_close_to_tell": 2}, "mean_difference": 38.0, "mean_absolute_difference_as_percent_of_the_mean_size": 83.2, "mean_absolute_difference_in_changes_between_members_as_percent_of_their_mean_size": 10.2}, "CCSD(T) against ωB97M-V": {"on_each_member's_sign": {"agree": 2, "disagree": 0, "too_close_to_tell": 1}, "on_each_pair's_order": {"agree": 3, "disagree": 0}, "mean_difference": 33.5, "mean_absolute_difference_as_percent_of_the_mean_size": 76.4, "mean_absolute_difference_in_changes_between_members_as_percent_of_their_mean_size": 8.5}}}]}